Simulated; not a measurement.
{"formula": "La2Cu2Zn15", "space_group": "R-3m", "property": "Bader charges", "method": {"name": "r²SCAN, with Bader's analysis of the density", "program": "our DFT code", "known_error": "In our tests on over 100 crystals, our DFT code's and VASP's mean charges of an element differed by 0.01 e in the median, and by about 0.3 e at most, in perchlorates, where our DFT code's match a calculation with all the electrons."}, "notes": ["Sites are numbered by element in the order of the structure's list, and are given only where an element's atoms differ by 0.05 e or more.", "A Bader charge is not an oxidation state: in a salt it's usually smaller, and in an alloy it also counts how the atoms share the space.", "Our own script averages the atoms' charges, and gives any maximum of the density on a bond between two like atoms of a non-metal or metalloid to those atoms.", "Electrons between the atoms, as in an electride, count as an atom's unless the density has a maximum there."], "structure": {"cell": {"a": 8.953, "c": 13.164}, "sites": [["La", "6c", 0, 0, 0.3374], ["Cu", "6c", 0, 0, 0.099], ["Zn", "9d", 0.5, 0, 0.5], ["Zn", "18f", 0.2827, 0, 0], ["Zn", "18h", 0.1662, 0.8338, 0.489]], "relaxed_in": "r²SCAN", "starting_structure": "a calculated one from the Alexandria database"}, "values": {"mean_charges_e": {"La": 1.4, "Cu": -0.22, "Zn": -0.16}, "charges_of_unlike_sites_e": {"Zn1": -0.1, "Zn2": -0.15, "Zn3": -0.2}, "mean_basin_volumes_Å3": {"La": 22.2, "Cu": 14.7, "Zn": 15.4}}, "ground_state": {"method": "r²SCAN", "program": "our DFT code", "energy_above_hull_meV_per_atom": 34, "magnetic_order": "none"}, "run_times": {"this_property": ["Our DFT code, r²SCAN single point with Bader charges (19 atoms, 400 k-points): 29 s on 16 vCPUs (AMD EPYC)."]}}